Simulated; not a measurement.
{"property": "XPS core-level shifts at a defect", "host": "silicon", "formula": "Si", "space_group": "Fd-3m", "defect": "Pt on a site of Si next to an interstitial F", "symbol": "Pt_Si–F_i(-1)", "charge": -1, "series": ["Core-level shifts of F in silicon", "Core-level shifts of the host's atoms around a guest on a site of Si next to an interstitial F in silicon"], "method": "Every value is calculated by DFT, and not measured, in the plane-wave PAW program VASP 6.6.1. The cell has 216 sites, on a lattice from r²SCAN in our DFT code, with one mean-value k-point, a cutoff of 410 eV and the PAW files F, Pt and Si_GW. The start is the lowest state of this charge in an earlier search of many sites, shapes and spins, in r²SCAN and HSE06. Its relaxation is in the meta-GGA r²SCAN, as a closed shell. That state's bonds, charges and core levels are used to choose at most three atoms, within 5.5 Å of the defect. On that structure, r²SCAN, the screened hybrid HSE06 and the GGA PBEsol give each one's binding energy as the difference of two total energies (ΔSCF), without and with a whole core hole. Its electron leaves the cell, the valence electrons relax, and the atoms and the other core electrons are held. The hole has no spin, and there is no spin–orbit coupling. Such an energy holds a constant of the PAW file, so only its shift is given, from a reference in the same supercell. Our own code aligns each cell with the perfect one by its far atoms' core levels, and takes out the potential of a charged defect's images, as Kumagai and Oba's point charges (Phys. Rev. B 89, 195205) in the crystal's calculated static permittivity. The warm-ups start from neutral atoms' density, which in a charged cell draws a harmless warning from VASP's mixer (BRMIX).", "definitions": "A positive shift is to a higher binding energy. It's that between two peaks of one sample, with one Fermi level, in the limit of few defects. A defect that moves the Fermi level also moves all the peaks together, which isn't counted. A charged defect's own potential is counted, with no screening by free carriers or by a nearby defect of the other sign. The initial-state part is from the Kohn–Sham core level in the ground state, and the screening part is the rest, which is negative where the electrons screen the hole better than at the reference. The final state is the one that an SCF with a closed shell reached, and there are no satellites, widths or intensities. Few atoms lie beside a dilute defect, so a shift doesn't show that its peak could be seen. A small v is a vacancy.", "lab_check": "This method missed its lab check, whose mark was a mean miss of 25%. On 36 shifts of a host's atom with one or two known bonds changed, r²SCAN's mean miss was 0.63 eV, or 56% of the measured shifts' mean size (59% in HSE06 and 52% in PBEsol). Of the 34 that were measured at 0.3 eV or more, it gave 33 the right sign and 1 almost no shift, but it gave the smaller shift of Si–H in silicon the wrong sign. All are lines of O, C, Si, Ge or As, so no metal's line was checked, and none was measured at a lone defect in a bulk crystal. They are of the same bond at a surface, at an interface or in a film, where its strain, screening and charge differ. Our shift was too large in 13 of the 14 where our defect was charged (mostly O–H), and too small in 15 of the 22 where it was neutral. On 6 shifts between two forms of a guest, mostly in heavily doped or implanted samples, r²SCAN's mean miss was 2.55 eV (89%), with every sign right. Most of that miss is from two shifts in SiO₂ between forms of opposite charge, which it made about 2.5 times too large.", "known_error": "In our tests in r²SCAN, a cell about twice as large moved 35 shifts at 16 charged defects by a mean 0.02 eV (1.5% of their mean size) and at most 0.08, and 12 shifts at 6 neutral ones by a mean 0.04 eV (6%) and at most 0.15, at a deep defect in silicon. A cutoff of 600 eV with harder PAW files for the light elements moved 20 shifts by a mean 0.01 eV (0.7%). Like atoms' core levels in the perfect cells differ by up to 0.04 eV, and mostly by under 0.01, so a shift of under 0.1 eV means little. Searching 61 defects again, with three times the random moves, found a lower state at 7 of their 183 stable charges (4%).", "notes": ["Of the reference Pt_Si(0): In the search for starts, another spin was too close to this closed shell to tell which is lower.", "With one k-point, atoms that should be alike beside a deep defect in silicon can differ in their places and shifts, and the most shifted of them is the one given. ", "In our tests on a few gas molecules, the frozen core of this PAW file for Si made Si 2p shifts about 10% larger than all-electron ΔSCF's in PySCF with bonds to F or Cl, and about 20% with bonds to O."], "lines": [{"line": "Pt 4f", "atom": "Pt1", "which": "the defect's own Pt", "neighbours_in_r²SCAN": "5 Si at 2.33 to 2.52 Å", "against": "the line of Pt_Si(0) in the same crystal", "no_value": {"r²SCAN": "Its reference gave no value. With the core hole, the far atoms feel about half of the usual charge or less, by a rough test of ours. So unless a filled defect level is only polarised, the valence band may have given the defect much of an electron, leaving a hole spread over the cell, whose energy this cell can't give."}}, {"line": "F 1s", "atom": "F2", "which": "the defect's own F", "neighbours_in_r²SCAN": "1 Si at 1.65 Å", "against": "the line of F_i(+1) in the same crystal", "shift_eV": {"r²SCAN": -2.61, "HSE06": -2.64, "PBEsol": -2.46}, "agreement_between_methods": "The three methods agree on the sign. They span 0.18 eV, or 7% of their mean size.", "parts_in_r²SCAN_eV": {"initial_state": -2.5, "screening": -0.11}, "alignment_and_images_included_in_r²SCAN_eV": -0.42, "reference_sites_in_r²SCAN": [{"neighbours": "2 Si at 1.75 Å"}]}, {"line": "Si 2p", "atom": "Si5", "which": "the Si whose bonds the defect changes most, or one of several such, which is bonded to the defect's own Si", "neighbours_in_r²SCAN": "3 Si at 2.25 to 2.31 Å and 1 Pt at 2.41 Å", "against": "the line of Si in the perfect crystal", "shift_eV": {"r²SCAN": -1.03, "HSE06": -1.06, "PBEsol": -0.94}, "agreement_between_methods": "The three methods agree on the sign. They span 0.12 eV, or 12% of their mean size.", "parts_in_r²SCAN_eV": {"initial_state": -0.93, "screening": -0.1}, "alignment_and_images_included_in_r²SCAN_eV": -0.19, "reference_sites_in_r²SCAN": [{"neighbours": "4 Si at 2.36 Å"}]}], "structure_in_r²SCAN": {"shape": "One Pt lies 0.33 Å from a 4-fold site of Si, with 5 Si at 2.33 to 2.52 Å. One F lies between the sites, with 1 Si at 1.65 Å. One Si lies between the sites, with 3 Si at 2.25 to 2.36 Å, 1 F at 2.40 Å and 1 Pt at 2.52 Å. A 4-fold site of Si is empty, 3.53 Å from the Pt, 1.30 Å from the F and 1.12 Å from the Si.", "largest_force_eV_per_Å": 0.02, "triplet_above_the_closed_shell_at_this_structure_and_k_point_eV": 0.43, "references": {"F_i(+1)": "One F lies between the sites, with 2 Si at 1.75 Å. Of the host's other atoms, these have drawn apart: Si–Si from 2.36 to 3.50 Å.", "Pt_Si(0)": "One Pt lies on a 4-fold site of Si, with 4 Si at 2.33 to 2.35 Å."}, "primitive_cell_Å": ["0.0000 2.7221 -2.7221", "-2.7221 -2.7221 0.0000", "0.0000 2.7221 2.7221"], "supercell_matrix": [[-3, -6, -3], [-3, 0, 3], [-3, 0, -3]], "nearest_image_Å": 16.3}, "run_times": ["r²SCAN relaxation in VASP, with core levels and a triplet's single point, 3 runs (216 to 217 atoms): 1,629 to 1,959 s each on 16 vCPUs (AMD EPYC).", "r²SCAN relaxation of the perfect cell in VASP, with core levels and Bader charges (216 atoms): 645 s on 16 vCPUs (AMD EPYC).", "r²SCAN single point in VASP, and its Bader charges in critic2 (216 atoms): 600 s on 16 vCPUs (AMD EPYC).", "r²SCAN single points without a core hole and with each, in VASP, from a semilocal warm-up, 4 runs (216 to 217 atoms): 562 to 2,712 s each on 16 vCPUs (AMD EPYC, Intel Xeon).", "HSE06 single point without a core hole, in VASP, from a semilocal warm-up, 3 runs (216 to 217 atoms): 1,399 to 2,022 s each on 16 vCPUs (AMD EPYC).", "HSE06 single point with a core hole, in VASP, from a semilocal warm-up, 4 runs (216 to 217 atoms): 1,426 to 2,065 s each on 16 vCPUs (AMD EPYC).", "PBEsol single points without a core hole and with each, in VASP, from a semilocal warm-up, 3 runs (216 to 217 atoms): 415 to 750 s each on 16 vCPUs (AMD EPYC).", "PBEsol single point without a core hole, in VASP, from a semilocal warm-up (216 atoms): 205 s on 16 vCPUs (AMD EPYC)."]}